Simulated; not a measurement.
{"formula": "Rb3Pb2CeS6", "space_group": "C2/m", "property": "plasma frequency and Fermi velocity", "method": {"name": "r²SCAN+rVV10", "program": "The DFT code and BoltzTraP2 26.3.1", "known_error": "In our tests on 28 metals, its plasma frequencies missed the measured ones by 13% in the median and were mostly too high, most of all in the magnets Fe and FeSn, at 1.7 and 2.6 times the measured."}, "notes": ["BoltzTraP2 interpolated the bands from 504 irreducible k-points. The sums over the Fermi surface are at 300 K, without spin–orbit coupling. The plasma frequency is Drude's, unscreened. All electrons are taken to have one mean free path λ, which isn't calculated. Correlations that make electrons heavier are left out.", "Where Ce's 4f states lie at the Fermi level, their correlation can make the real velocity and plasma frequency far lower.", "The remaining notes are on the crystal's structure and ground state.", "r²SCAN leaves the 4f electron of trivalent Ce at the Fermi level, which can make an insulator a metal. A partly filled 4f shell has several states in r²SCAN, and a calculation can end in one that is up to 0.1 eV per atom above the lowest."], "structure": {"cell": {"a": 7.253, "b": 12.551, "c": 7.959, "beta": 107.59}, "sites": [["Rb", "2a", 0, 0, 0], ["Rb", "4g", 0, 0.3265, 0], ["Pb", "4h", 0, 0.1658, 0.5], ["Ce", "2d", 0, 0.5, 0.5], ["S", "4i", 0.2518, 0, 0.7024], ["S", "8j", 0.2245, 0.3418, 0.6996]], "relaxed_in": "r²SCAN+rVV10", "starting_structure": "a calculated one from the Alexandria database"}, "values": {"plasma_frequency_eV": 1.51, "rms_fermi_velocity_1e5_m_per_s": 2.06, "resistivity_times_mean_free_path_1e-16_ohm_m2": 46.8, "lowest_plasma_frequency_eV": 0.29, "highest_plasma_frequency_eV": 1.85, "resistivity_times_mean_free_path_along_best_axis_1e-16_ohm_m2": 31.1, "resistivity_times_mean_free_path_along_worst_axis_1e-16_ohm_m2": 891}, "ground_state": {"method": "r²SCAN+rVV10", "program": "dft", "energy_above_hull_meV_per_atom": 32, "magnetic_order": "none"}, "notes_on_the_results": {"notes": ["The plasma frequency is 1.85 eV along a, 1.82 along b and 0.29 normal to the ab plane, with a root mean square of 1.51. On their own k-mesh, these sums have 0.59 states per eV and atom at the Fermi level.", "The resistivity times λ is 31.1 × 10⁻¹⁶ Ω m² along a, 32.5 along b and 891 normal to the ab plane, with a harmonic mean of 46.8.", "The remaining notes are on the crystal's structure and ground state.", "The ground state's Fermi level lies about 0.2 eV below a gap of about 0.7 eV, with 1 hole between them for every 12 atoms."]}, "run_times": {"this_property": ["r²SCAN+rVV10 single point with band energies, 5 runs (12 atoms, 160 k-points): from 12 s (bands at 72 k-points) to 28 s (bands at 320 k-points) on 16 vCPUs (Intel Xeon), summing to 94 s.", "BoltzTraP2, band interpolation and Boltzmann transport, 3 runs (12 atoms, 2 bands): from 3 s (72 irreducible k-points) to 5 s (504 irreducible k-points) on 4 vCPUs (Intel Xeon), summing to 12 s.", "Together these used 26 vCPU-minutes."]}}